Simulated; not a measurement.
{"formula": "ZnAl4S7", "space_group": "Pmn2_1", "property": "effective masses", "method": {"name": "r²SCAN+rVV10 without spin–orbit coupling or phonons, as the bare bands' conductivity masses, averaged over each edge's carriers at 300 K", "program": "The DFT code and BoltzTraP2 26.3.1", "known_error": "In our tests against HSE06 with spin–orbit coupling, r²SCAN's mean masses were 8% off for the electrons of 12 semiconductors and 13% off for the holes of nine, which were mostly too light."}, "notes": ["A carrier's mass is the harmonic mean over directions.", "The distance to the next band is the least at one k-point, among the states within 0.1 eV of the edge.", "Coordinates of k are in the reciprocal axes of the conventional cell.", "The remaining notes are on the crystal's structure and ground state.", "The gap in r²SCAN+rVV10 is typically 20 to 30% too narrow, by our tests."], "values": {"electron_mass_mₑ": 0.56, "electron_masses_by_direction_mₑ": {"along c": 0.41, "along a": 0.68, "along b": 0.71}, "electron_density_of_states_mass_mₑ": 0.94, "effective_density_of_conduction_states_at_300_K_per_cm3": 2.3e+19, "conduction_bottom_at": "near k = (0, 0.5, 0.37)", "distance_to_the_next_conduction_band_eV": 0.2, "hole_mass_mₑ": 2.3, "hole_masses_by_direction_mₑ": {"along a": 1.1, "along c": 3.7, "along b": 8.7}, "hole_density_of_states_mass_mₑ": 3.9, "effective_density_of_valence_states_at_300_K_per_cm3": 1.9e+20, "valence_top_at": "zone-boundary point k = (0, 0.5, 0)", "distance_to_the_next_valence_band_eV": 0.0}, "structure": {"cell": {"a": 14.886, "b": 6.386, "c": 6.079}, "sites": [["Zn", "2a", 0, 0.2528, 0], ["Al", "4b", 0.1247, 0.3486, 0.4617], ["Al", "4b", 0.2431, 0.8255, 0.4611], ["S", "2a", 0, 0.166, 0.3577], ["S", "4b", 0.1219, 0.6708, 0.3404], ["S", "4b", 0.1299, 0.3292, 0.8344], ["S", "4b", 0.2473, 0.1646, 0.3388]], "relaxed_in": "r²SCAN+rVV10", "starting_structure": "a calculated one from the Materials Project"}, "ground_state": {"method": "r²SCAN+rVV10", "program": "dft", "energy_above_hull_meV_per_atom": 102, "magnetic_order": "none"}, "run_times": {"this_property": ["r²SCAN+rVV10 single point with band energies, 6 runs (24 atoms, 18 k-points): from 15 s (bands at 27 k-points) to 74 s (bands at 320 k-points) on 16 vCPUs (AMD EPYC), summing to 5.4 min.", "r²SCAN+rVV10 single point with band energies (24 atoms, 18 k-points, bands at 2 k-points): 17 s on 4 vCPUs (AMD EPYC).", "BoltzTraP2, band interpolation and Boltzmann transport (24 atoms, 6 bands, 611 irreducible k-points): 15 s on 4 vCPUs (AMD EPYC).", "Together these used 88 vCPU-minutes."]}}